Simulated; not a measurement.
{"series": "Ions by the loss of NEt2 from B(NEt2)X, in the gas", "what_changes": "the ligand X", "about": "These values are gathered from the members' own records, and the series may have further members that aren't given here. A pair of members is compared in the methods that have both. The methods disagree on it if two put it in opposite orders, each by more than any stated margin, and it's otherwise too close to tell if one is within that margin. Signs are counted likewise. A percentage is null where the mean size is within the margin. Agreement between methods doesn't show that they're right.", "quantities": [{"quantity": "the threshold at 0 K of dissociative attachment, with the electron on what is lost, in eV", "methods_and_checks": ["A threshold is the least energy that an electron has to bring for the parts at rest, with no barrier or resonance calculated, and a negative one means that the step gives out energy. Single points in PySCF, in a triple-zeta basis with diffuse functions (quadruple zeta for CCSD(T)), on ωB97X-D3(BJ) structures, with a shared spin–orbit shift and, unless the value is vertical, zero-point energy. A member may never have been made. Each ion has the lowest form that any start reached. Other isomers weren't searched for, and may lie lower. Thresholds of attachment aren't checked against measurements."], "members": [{"member": "e⁻ + BH(NEt2) → BH + NEt2⁻ (X = H)", "ωB97M-V": 3.85, "PBE0-D3(BJ)": 4.26, "r²SCAN-D4": 4.28, "B2GP-PLYP-D3(BJ)": 4.03, "CCSD(T)": 3.77}, {"member": "e⁻ + BMe(NEt2) → BMe + NEt2⁻ (X = Me)", "ωB97M-V": 3.31, "PBE0-D3(BJ)": 3.71, "r²SCAN-D4": 3.68, "B2GP-PLYP-D3(BJ)": 3.52, "CCSD(T)": 3.29}, {"member": "e⁻ + BCl(NEt2) → BCl + NEt2⁻ (X = Cl)", "ωB97M-V": 2.86, "PBE0-D3(BJ)": 3.27, "r²SCAN-D4": 3.21, "B2GP-PLYP-D3(BJ)": 3.09, "CCSD(T)": 2.81}], "agreement": {"margin": 0.05, "all methods": {"on_each_member's_sign": {"agree": 3, "disagree": 0}, "on_each_pair's_order": {"agree": 3, "disagree": 0}}, "PBE0-D3(BJ) against ωB97M-V": {"on_each_member's_sign": {"agree": 3, "disagree": 0}, "on_each_pair's_order": {"agree": 3, "disagree": 0}, "mean_difference": 0.407, "mean_absolute_difference_as_percent_of_the_mean_size": 12.2, "mean_absolute_difference_in_changes_between_members_as_percent_of_their_mean_size": 1.0}, "r²SCAN-D4 against ωB97M-V": {"on_each_member's_sign": {"agree": 3, "disagree": 0}, "on_each_pair's_order": {"agree": 3, "disagree": 0}, "mean_difference": 0.383, "mean_absolute_difference_as_percent_of_the_mean_size": 11.5, "mean_absolute_difference_in_changes_between_members_as_percent_of_their_mean_size": 8.1}, "B2GP-PLYP-D3(BJ) against ωB97M-V": {"on_each_member's_sign": {"agree": 3, "disagree": 0}, "on_each_pair's_order": {"agree": 3, "disagree": 0}, "mean_difference": 0.207, "mean_absolute_difference_as_percent_of_the_mean_size": 6.2, "mean_absolute_difference_in_changes_between_members_as_percent_of_their_mean_size": 5.1}, "CCSD(T) against ωB97M-V": {"on_each_member's_sign": {"agree": 3, "disagree": 0}, "on_each_pair's_order": {"agree": 3, "disagree": 0}, "mean_difference": -0.05, "mean_absolute_difference_as_percent_of_the_mean_size": 1.5, "mean_absolute_difference_in_changes_between_members_as_percent_of_their_mean_size": 6.1}}}, {"quantity": "the threshold at 0 K of dissociative ionisation, in eV", "methods_and_checks": ["A threshold is the least energy that an electron has to bring for the parts at rest, with no barrier or resonance calculated, and a negative one means that the step gives out energy. Single points in PySCF, in a triple-zeta basis with diffuse functions (quadruple zeta for CCSD(T)), on ωB97X-D3(BJ) structures, with a shared spin–orbit shift and, unless the value is vertical, zero-point energy. A member may never have been made. Each ion has the lowest form that any start reached. Other isomers weren't searched for, and may lie lower. The check that follows covers only the members that are marked as within it. On 16 measured thresholds of dissociative ionisation (of halomethanes, three hydrides and three carbonyls), ωB97M-V is off by a mean of 0.25 eV (2.1%), which passes the limit of 3% that was set beforehand, as do its trends."], "members": [{"member": "e⁻ + BH(NEt2) → BH⁺ + NEt2 + 2 e⁻ (X = H)", "ωB97M-V": 14.26, "PBE0-D3(BJ)": 14.36, "r²SCAN-D4": 14.24, "B2GP-PLYP-D3(BJ)": 14.22, "CCSD(T)": 14.28}, {"member": "e⁻ + BMe(NEt2) → BMe⁺ + NEt2 + 2 e⁻ (X = Me)", "ωB97M-V": 12.76, "PBE0-D3(BJ)": 12.82, "r²SCAN-D4": 12.63, "B2GP-PLYP-D3(BJ)": 12.8, "CCSD(T)": 12.89}, {"member": "e⁻ + BCl(NEt2) → BCl⁺ + NEt2 + 2 e⁻ (X = Cl)", "ωB97M-V": 13.46, "PBE0-D3(BJ)": 13.55, "r²SCAN-D4": 13.36, "B2GP-PLYP-D3(BJ)": 13.5, "CCSD(T)": 13.54}], "agreement": {"margin": 0.05, "all methods": {"on_each_member's_sign": {"agree": 3, "disagree": 0}, "on_each_pair's_order": {"agree": 3, "disagree": 0}}, "PBE0-D3(BJ) against ωB97M-V": {"on_each_member's_sign": {"agree": 3, "disagree": 0}, "on_each_pair's_order": {"agree": 3, "disagree": 0}, "mean_difference": 0.0833, "mean_absolute_difference_as_percent_of_the_mean_size": 0.6, "mean_absolute_difference_in_changes_between_members_as_percent_of_their_mean_size": 2.7}, "r²SCAN-D4 against ωB97M-V": {"on_each_member's_sign": {"agree": 3, "disagree": 0}, "on_each_pair's_order": {"agree": 3, "disagree": 0}, "mean_difference": -0.0833, "mean_absolute_difference_as_percent_of_the_mean_size": 0.6, "mean_absolute_difference_in_changes_between_members_as_percent_of_their_mean_size": 7.3}, "B2GP-PLYP-D3(BJ) against ωB97M-V": {"on_each_member's_sign": {"agree": 3, "disagree": 0}, "on_each_pair's_order": {"agree": 3, "disagree": 0}, "mean_difference": 0.0133, "mean_absolute_difference_as_percent_of_the_mean_size": 0.3, "mean_absolute_difference_in_changes_between_members_as_percent_of_their_mean_size": 5.3}, "CCSD(T) against ωB97M-V": {"on_each_member's_sign": {"agree": 3, "disagree": 0}, "on_each_pair's_order": {"agree": 3, "disagree": 0}, "mean_difference": 0.0767, "mean_absolute_difference_as_percent_of_the_mean_size": 0.6, "mean_absolute_difference_in_changes_between_members_as_percent_of_their_mean_size": 7.3}}}, {"quantity": "the threshold at 0 K of dissociative attachment, with the electron on what remains, in eV", "methods_and_checks": ["A threshold is the least energy that an electron has to bring for the parts at rest, with no barrier or resonance calculated, and a negative one means that the step gives out energy. Single points in PySCF, in a triple-zeta basis with diffuse functions (quadruple zeta for CCSD(T)), on ωB97X-D3(BJ) structures, with a shared spin–orbit shift and, unless the value is vertical, zero-point energy. A member may never have been made. Each ion has the lowest form that any start reached. Other isomers weren't searched for, and may lie lower. Thresholds of attachment aren't checked against measurements."], "members": [{"member": "e⁻ + BH(NEt2) → BH⁻ + NEt2 (X = H)", "ωB97M-V": 4.38, "PBE0-D3(BJ)": 4.45, "r²SCAN-D4": 4.36, "B2GP-PLYP-D3(BJ)": 4.55, "CCSD(T)": 4.4}, {"member": "e⁻ + BCl(NEt2) → BCl⁻ + NEt2 (X = Cl)", "ωB97M-V": 3.65, "PBE0-D3(BJ)": 3.73, "r²SCAN-D4": 3.62, "B2GP-PLYP-D3(BJ)": 3.83, "CCSD(T)": 3.67}], "agreement": {"margin": 0.05, "all methods": {"on_each_member's_sign": {"agree": 2, "disagree": 0}, "on_each_pair's_order": {"agree": 1, "disagree": 0}}, "PBE0-D3(BJ) against ωB97M-V": {"on_each_member's_sign": {"agree": 2, "disagree": 0}, "on_each_pair's_order": {"agree": 1, "disagree": 0}, "mean_difference": 0.075, "mean_absolute_difference_as_percent_of_the_mean_size": 1.9, "mean_absolute_difference_in_changes_between_members_as_percent_of_their_mean_size": 1.4}, "r²SCAN-D4 against ωB97M-V": {"on_each_member's_sign": {"agree": 2, "disagree": 0}, "on_each_pair's_order": {"agree": 1, "disagree": 0}, "mean_difference": -0.025, "mean_absolute_difference_as_percent_of_the_mean_size": 0.6, "mean_absolute_difference_in_changes_between_members_as_percent_of_their_mean_size": 1.4}, "B2GP-PLYP-D3(BJ) against ωB97M-V": {"on_each_member's_sign": {"agree": 2, "disagree": 0}, "on_each_pair's_order": {"agree": 1, "disagree": 0}, "mean_difference": 0.175, "mean_absolute_difference_as_percent_of_the_mean_size": 4.4, "mean_absolute_difference_in_changes_between_members_as_percent_of_their_mean_size": 1.4}, "CCSD(T) against ωB97M-V": {"on_each_member's_sign": {"agree": 2, "disagree": 0}, "on_each_pair's_order": {"agree": 1, "disagree": 0}, "mean_difference": 0.02, "mean_absolute_difference_as_percent_of_the_mean_size": 0.5, "mean_absolute_difference_in_changes_between_members_as_percent_of_their_mean_size": 0.0}}}]}